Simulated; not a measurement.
{"formula": "Ge4Te3Se", "space_group": "R3m", "property": "point defect", "of": {"defect": "As on Ge's site", "site": ["Ge", "3a", 0, 0, 0]}, "method": {"name": "r²SCAN+rVV10 supercell at one k-point, searched from several starting structures in PBEsol, corrected for its size, and set against HSE06's band edges", "program": "VASP 6.6.1, with our DFT code for the band edges and the permittivity, and pydefect 0.10.1 for the correction", "known_error": "Twenty donors' levels were 0.15 eV from measured ones on average, but the seven deeper than 0.1 eV were 0.4 off and the worst 1.4; formation energies were 0.5 eV off for Schottky and Frenkel pairs, nearly all in halides, and a like calculation of neutral oxygen vacancies was 0.8 eV off."}, "notes": ["Charges from +1 to −1 were calculated, in a supercell of 48 atoms whose images lie 10.2 Å apart. There, at one mean-value k-point, away from Γ, VASP relaxed ten defect structures with PBEsol, and then, with r²SCAN+rVV10, the best at each charge that the defect held. A relaxation stops, often at its first step in the second functional, once it is predicted to gain under 4 meV more in the first or 8 meV in the second, and that gain is counted. One that runs out of steps may have up to 50 meV left. The size correction (after Kumagai and Oba) uses a static permittivity of 38 to 106 by axis, from our DFT code's perturbation theory with r²SCAN. That functional gives this crystal a direct gap of only 0.35 eV, so the permittivity is a rough one, from a coarse k-mesh that avoids the points of high symmetry. Of two sites it is on the one that is lowest at a charge of +1, by 0.21 eV in PBEsol. Its other charges were started only there, and on another site its levels may differ.", "A DX centre isn't ruled out, since the search has missed that deep state of charge −1 in other such donors. Only the nearest neighbours are listed, so longer bonds may be left out.", "The remaining notes are on the crystal's structure and ground state.", "The ground state's two gaps alone don't show whether spin–orbit coupling has inverted the bands."], "caution": "Some of these results are doubtful; see the notes after them.", "values": {"stable_charges": null, "transition_levels": null, "formation_energy_with_fermi_level_at_valence_band_top_eV": null, "formation_energy_with_fermi_level_in_mid_gap_eV": null}, "structure": {"cell": {"a": 8.236, "c": 10.785}, "sites": [["Ge", "3a", 0, 0, 0], ["Ge", "9b", 0.1575, 0.8425, 0.3335], ["Te", "9b", 0.1664, 0.8336, 0.802], ["Se", "3a", 0, 0, 0.4559]], "relaxed_in": "r²SCAN+rVV10", "starting_structure": "an ordered model of a disordered alloy, made by putting other elements into a structure from the Materials Project or the Crystallography Open Database and relaxing it with the learned potential PET-OMat"}, "ground_state": {"method": "r²SCAN+rVV10", "program": "our DFT code", "energy_above_hull_meV_per_atom": 47, "magnetic_order": "none"}, "notes_on_the_results": {"notes": ["The band edges are HSE06's, by our DFT code, 0.5 eV apart. Aligned by the mean electrostatic potential, HSE06's valence-band top lies 0.07 eV below r²SCAN+rVV10's, and its conduction-band bottom 0.09 eV above r²SCAN+rVV10's, whose gap is 0.33 eV with the supercell's settings. These values leave out spin–orbit coupling, which narrows the ground state's gap by 0.06 eV. Unless it is said below, a deep level stays put while those edges move, so its depth changes by that edge's shift.", "The defect's levels aren't settled, since at a charge of −1 the whole cell rearranged. Started from the same rearrangement, the perfect supercell gains nothing that matters in PBEsol, so the rearrangement is the defect's own, and reaches too far for this cell.", "The study goes on without counting those runs of the defect, so none of the numbers below is settled. As the Fermi level rises through the gap, the defect's charge goes from +1 to 0. (+1/0) is shallow: no deeper state of its electron was found, and a hydrogen-like model with a calculated band mass of 0.41 free-electron masses binds it by under 0.01 eV.", "At a charge of +1, it has 5 Te at 2.67 to 3.37 Å, where Ge had 6 Te at 2.79 to 3.19 Å.", "Formation energy, not settled: 0.43 eV with the Fermi level in mid-gap (0.19 eV at the valence-band top and 0.67 eV at the conduction-band bottom), under the conditions of growth that favour the defect most, with chemical potentials, counted from the elements at 0 K, of −0.13 eV for As and −0.07 eV for Ge, in equilibrium with solid GeTe from Alexandria, solid GeSe₂ from the Materials Project and solid GeAsSe from the Materials Project. These energies put the crystal 47 meV per atom above its competing phases of other formulas, so it is taken as level with them, which narrows the chemical potentials' range or fixes them.", "At a charge of −1 at least one starting structure didn't settle, or rearranged the whole cell, and is left out.", "These further numbers aren't settled. Another state at a charge of −1 isn't counted, since the whole cell rearranged. If it is counted, then by r²SCAN+rVV10's own states, at +1, 0 and −1, (+1/−1) lies 0.20 eV below the conduction-band bottom.", "The remaining notes are on the crystal's structure and ground state.", "In r²SCAN+rVV10, a gap as narrow as this crystal's is often half the real one, or less."]}, "run_times": {"this_property": ["Our DFT code, r²SCAN single point, 2 runs (8 atoms): 6 s (54 k-points) and 7 s (196 k-points) on 4 vCPUs (AMD EPYC).", "Our DFT code, r²SCAN single point with band energies, 4 runs (8 atoms, 108 k-points): from 9 s (bands at 28 k-points) to 20 s (bands at 101 k-points) on 4 vCPUs (AMD EPYC), summing to 49 s.", "Our DFT code, HSE06 single point with band energies (8 atoms, 80 k-points, bands at 3 k-points): 69 s on 16 vCPUs (AMD EPYC).", "Our DFT code, r²SCAN DFPT permittivity and Born charges with their ground state (8 atoms, 50 k-points): 2.4 min on 4 vCPUs (AMD EPYC).", "Our DFT code, r²SCAN DFPT Γ-point phonons with their ground state (8 atoms, 50 k-points): 22 s on 16 vCPUs (AMD EPYC).", "pydefect, finite-size charge corrections, 10 runs: 2 to 3 s each on 4 vCPUs, summing to 22 s.", "Its runs, timed or not, include those on the perfect crystal, and any on an element, but not those behind its hull of competing phases."]}}